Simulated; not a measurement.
{"fragment": "CH2NH", "formula": "CH3N", "face": "Ti₅Si₃(0001)", "about": "Part of a network of reactions for the thermal atomic layer deposition of Ti5Si3 on itself. The slab was cut from the crystal at rev-vdW-DF2's lattice (a = 7.444, c = 5.105 Å), and is 7.7 Å thick, with its lowest 53% of atoms held and Si and Ti outermost. In rev-vdW-DF2 it had the lowest surface energy of 13 endings of 3 low-index faces that aren't polar, each in its smallest cell, at chemical potentials midway between those of the film's equilibria with its two neighbouring solids. It's a magnet in rev-vdW-DF2, with up to 0.3 μB on an atom, and the learned potentials that proposed its structures take no spin. In rev-vdW-DF2's tests of this slab with Cl, CO and an adatom, a finer k-mesh than the energies' moved an energy of adsorption by up to 0.005 eV (0.2%), and more held layers by 0.08 eV (3.8%), where the percentages are of those energies' mean size. The moments lie in the slab's held underside, and the calculated crystal has none. They vary by a few μB a cell with the method and the k-mesh, at little cost in energy. r²SCAN+rVV10 would make the clean slab a stronger magnet, and 10 meV an atom lower than without spin, but that state isn't used.", "method": "Plane-wave PAW DFT. rev-vdW-DF2 made the structures and vibrations, from starts that learned potentials proposed, and r²SCAN+rVV10, optB88-vdW and RPBE are single points on those structures. optB88-vdW is close kin to rev-vdW-DF2, so their agreement shows little, and RPBE has no dispersion, so it binds large fragments too weakly. A star marks what is adsorbed. Each fragment is alone in its cell on a clean face, where a film that grows is crowded and rough. Energies are electronic, with no zero-point energy unless they say so. The slab is Ti54Si36, with its lowest 48 atoms held, in a cell of 1.44 nm² by 22.5 Å, with a dipole correction. Its k-mesh is 2×2 shifted for structures and 3×3 shifted for energies, which are extrapolated from a Gaussian smearing of 0.2 eV. Each energy had a search for lower electronic states. rev-vdW-DF2's also tested for a magnet, and the other methods have spin only where it found one. Free molecules and solids were relaxed in rev-vdW-DF2 too, in cells and meshes of their own, and each method has one cutoff for them and the slab. Atoms count as bonded within 1.22 times the sum of their covalent radii plus 0.1 Å, and hollows of different stacking aren't told apart. Wavenumbers are with the slab held still, so by the reduced mass the stretch of a bond to one of its atoms is too low, by up to about half where that atom is much the lighter.", "search": "The learned potential PET-MAD relaxed 40 starts, which were made by docking it at random sites. It then tried 16 changes to the lowest. Another learned potential relaxed 96 more starts. DFT relaxed 4 of the proposed structures.", "known_errors": ["Against 9 binding energies of H, O and small molecules on Ru, Rh and Ir, derived from measurements, the mean absolute error was 0.33 eV (29% of the mean size) in rev-vdW-DF2, 0.49 (43%) in r²SCAN+rVV10, 0.33 (29%) in optB88-vdW and 0.29 (25%) in RPBE. In rev-vdW-DF2, all of them were too strong. RPBE's error is mostly that of NH₃ and two alkanes, which it binds too weakly or not at all. In rev-vdW-DF2, 7 differences between them of over 0.2 eV (0.61 on average) were 25% off, and 100% had the right sign. So rev-vdW-DF2 missed our pass mark (0.2 eV and 25%, with differences under 50% off and 85% right in sign). Trends between faces are barely tested. No measured case had a halogen, a precursor or a large ligand, or was on Mo or a compound.", "A random 75 early fragments were searched again, about three times as hard and from another seed. In rev-vdW-DF2 that found a state over 0.1 eV lower (3% of a mean formation energy) in 6 of them, by at most 0.8 eV. The larger ones among them had had about 50 to 65 starts on PET-MAD, where later ones have 112."], "first_starts_that_became_something_else_on_PET-MAD": {"CHNH* + H*": 1}, "adsorption_energy_eV": {"reaction": "CH2NH(g) → CH2NH*", "rev-vdW-DF2": -2.83, "r²SCAN+rVV10": -3.0, "optB88-vdW": -2.73, "RPBE": -1.8, "range": "1.20 eV, 46% of their mean size (0.27 eV without RPBE)", "signs": "agree"}, "formation_energy_eV": {"reaction": "CH4(g) + NH3(g) → CH2NH* + 2 H2(g)", "rev-vdW-DF2": -0.42, "r²SCAN+rVV10": -0.32, "optB88-vdW": -0.39, "RPBE": 0.66, "range": "1.08 eV, 241% of their mean size (0.10 eV without RPBE)", "signs": "differ, but only by RPBE's"}, "desorption": {"about": "Whole, by detailed balance with an ideal gas, assuming that every collision sticks with no barrier, on 15 sites a nm². It may react sooner. The adsorbate's atoms vibrate harmonically on a rigid slab, with imaginary modes and those under 50 cm⁻¹ raised to that, which understates the entropy of what is loosely bound.", "°C": [200, 300, 400], "rev-vdW-DF2_zero_point_change_on_adsorbing_eV": 0.03, "free_energy_of_adsorption_at_10_Pa_eV": {"rev-vdW-DF2": [-1.52, -1.25, -0.98], "r²SCAN+rVV10": [-1.69, -1.42, -1.15], "optB88-vdW": [-1.43, -1.15, -0.88], "RPBE": [-0.49, -0.22, 0.05]}, "log10_rate_constant_per_s": {"rev-vdW-DF2": [-12.0, -6.8, -3.2], "r²SCAN+rVV10": [-13.9, -8.4, -4.5], "optB88-vdW": [-11.0, -6.0, -2.5], "RPBE": [-1.1, 2.2, 4.5], "range": [12.8, 10.6, 9.0], "range_without_RPBE": [2.9, 2.4, 2.0]}}, "in_rev-vdW-DF2": {"bonded": "C to 1 Si and 1 Ti; H to 1 Ti; N to 3 Ti", "bonds_to_the_slab_Å": {"C1–Si(s)": [2.08], "C1–Ti(s)": [2.18], "H2–Ti(s)": [2.05], "N4–Ti(s)": [2.09, 2.29, 2.31]}, "own_bonds_Å": {"C1–H2": 1.16, "C1–H3": 1.1, "C1–N4": 1.46, "N4–H5": 1.03}, "bader_charge_e": -1.2, "bader_charges_e": {"C1": -0.3, "H2": -0.04, "H3": 0.07, "N4": -1.27, "H5": 0.34}, "work_function_eV": {"clean": 4.54, "with_it": 4.14}, "d_band_centre_of_the_bonded_atoms_when_clean_eV": 0.95, "moment_of_the_cell_μB": {"clean": 2.07, "with_it": 1.26}, "largest_move_of_a_slab_atom_Å": 0.29, "wavenumbers_cm-1": "207 270 287 419 459 620 665 933 1020 1094 1235 1477 2396 2984 3241", "poses_and_their_eV_above_it_on_the_structures_mesh": [["C to 1 Si and 1 Ti; H to 1 Ti; N to 3 Ti", 0.0], ["C to 2 Ti; H to 1 Ti; N to 2 Ti", 0.1], ["C to 1 Ti; N to 3 Ti", 0.22], ["C to 3 Ti; H to 1 Ti; N to 1 Ti", 0.22]], "structure_Å": "C1 0.00 0.00 1.51; H2 0.51 0.99 1.79; H3 0.15 -0.63 2.40; N4 -1.40 0.18 1.11; H5 -1.97 0.50 1.92; Ti(s) 0.06 1.41 -0.16; Si(s) 1.02 -0.98 -0.02; Ti(s) -1.60 -1.45 -0.18; Ti(s) -2.90 1.25 -0.26"}, "doubts": ["Some of these results are doubtful; see the notes after them."], "notes_on_the_results": {"doubts": ["It has no spin in r²SCAN+rVV10, which would make the slab a stronger magnet. Its energy includes rev-vdW-DF2's change with spin less the clean slab's, of -0.02 eV.", "It had the program's warning on its electronic state: unconfirmed state."]}, "run_times": ["a search for a fragment's poses with the learned potential PET-MAD (95 atoms): 375 s on 16 vCPUs (Intel Xeon).", "relaxations with a learned potential, and not DFT (95 atoms): 11 s on one shared H100.", "rev-vdW-DF2 relaxation of a slab, 5 runs (90 to 95 atoms): 360 to 1,219 s each on 16 vCPUs (AMD EPYC, Intel Xeon).", "rev-vdW-DF2 single point on a slab, with a search for lower electronic states, 6 runs (90 to 95 atoms): 59 to 2,087 s each on 16 vCPUs (AMD EPYC, Intel Xeon).", "r²SCAN+rVV10 single point on a slab, with a search for lower electronic states, 2 runs (90 to 95 atoms): 172 to 187 s each on 16 vCPUs (AMD EPYC).", "optB88-vdW single point on a slab, with a search for lower electronic states, 2 runs (90 to 95 atoms): 1,603 to 1,932 s each on 16 vCPUs (Intel Xeon).", "RPBE single point on a slab, with a search for lower electronic states, 2 runs (90 to 95 atoms): 799 to 1,221 s each on 16 vCPUs (AMD EPYC).", "rev-vdW-DF2 force constants of an adsorbate by finite differences in the DFT code (95 atoms): 2,089 s on 16 vCPUs (AMD EPYC)."]}